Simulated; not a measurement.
{"formula": "NaFeHfS3", "space_group": "P-1", "property": "effective masses", "method": {"name": "r²SCAN without spin–orbit coupling or phonons, as the bare bands' conductivity masses, averaged over each edge's carriers at 300 K", "program": "The DFT code and BoltzTraP2 26.3.1", "known_error": "We have no test on magnets, whose masses depend strongly on the functional."}, "notes": ["A carrier's mass is the harmonic mean over directions.", "The distance to the next band is the least at one k-point, among the states within 0.1 eV of the edge.", "The moments are held in their order, which a real crystal may have lost at 300 K. Another order, even of nearly the same energy, can halve or double a heavy mass.", "Values are capped at 50 mₑ. A heavier mass is only rough, and the interpolation's noise can make it far too light.", "The remaining notes are on the crystal's structure and ground state.", "r²SCAN's large moments can open a gap in a chalcogenide or pnictide of Fe, Co or Ni that is really a metal, as FeSe is, though a real gap may also be over twice as wide.", "r²SCAN can choose the wrong magnetic order, or give one to a crystal that really has none.", "r²SCAN puts the magnetic metals Cr, Fe and Co too low in energy beside many of their compounds, so this crystal's energy above the hull may be too high."], "caution": "Some of these results are doubtful; see the notes after them.", "structure": {"cell": {"a": 7.315, "b": 7.813, "c": 9.487, "alpha": 73.84, "beta": 67.85, "gamma": 89.86}, "sites": [["Na", "2i", 0.0048, 0.2893, 0.239], ["Na", "2i", 0.4916, 0.7107, 0.7579], ["Fe", "2i", 0.1853, 0.5939, 0.3999], ["Fe", "2i", 0.345, 0.4175, 0.5913], ["Hf", "2i", 0.0577, 0.8228, 0.1608], ["Hf", "2i", 0.4626, 0.1913, 0.8272], ["S", "2i", 0.1077, 0.2774, 0.5329], ["S", "2i", 0.1889, 0.3954, 0.8597], ["S", "2i", 0.1985, 0.9477, 0.8502], ["S", "2i", 0.3055, 0.0592, 0.1455], ["S", "2i", 0.3081, 0.5998, 0.1349], ["S", "2i", 0.3867, 0.7443, 0.4757]], "relaxed_in": "r²SCAN", "starting_structure": "a guess, made by putting other elements into a known structure and scaling its cell"}, "values": {"electron_mass_mₑ": 1.0, "electron_masses_by_direction_mₑ": {"along a": 0.49, "along b": 1.1, "normal to the ab plane": 35}, "electron_density_of_states_mass_mₑ": 2.1, "effective_density_of_conduction_states_at_300_K_per_cm3": 7.9e+19, "distance_to_the_next_conduction_band_of_its_spin_eV": 0.16, "hole_mass_mₑ": 2.9, "hole_masses_by_direction_mₑ": {"at 2° from [1−11]": 1.1, "at 10° from [1−1−1]": 11, "at 24° from [110]": "over 50"}, "hole_density_of_states_mass_mₑ": 4.7, "effective_density_of_valence_states_at_300_K_per_cm3": 2.6e+20, "distance_to_the_next_valence_band_of_its_spin_eV": 0.19}, "ground_state": {"method": "r²SCAN", "program": "dft", "energy_above_hull_meV_per_atom": 41, "magnetic_order": "antiferromagnetic"}, "notes_on_the_results": {"notes": ["Holes: 1.08 mₑ at 2° from [1−11], 10.6 at 10° from [1−1−1] and 68 at 24° from [110], with a harmonic mean of 2.90. Their density-of-states mass, with all bands and valleys, is 4.71 mₑ. At the edge's own wavevector, the next band of its spin lies 0.43 eV lower. Among the states within 0.1 eV of the edge, that vertical distance falls to about 0.19 eV.", "HSE06 puts a band edge in another valley, so the masses may differ from these.", "The gap of these bands, 0.29 eV, is well under HSE06's, 0.83, but HSE06 can overstate the gaps of such compounds, so either may be the nearer.", "The real crystal may be a metal, without these band edges.", "The magnetic cell is twice as large as the crystal's primitive cell. That folds the bands, so the next band can be the same one, brought from another wavevector.", "The remaining notes are on the crystal's structure and ground state.", "The crystal's relaxation began in space group P2_1/m with 12 atoms in the primitive cell, and didn't keep that symmetry.", "The ground state's band edges weren't searched for again with spin–orbit coupling, so its gap with that may be too wide."]}, "run_times": {"this_property": ["r²SCAN single point with band energies, 8 runs (48 atoms, 48 k-points, spin-polarised): from 90 s (bands at 2 k-points) to 27 min (bands at 260 k-points) on 16 vCPUs (Intel Xeon), summing to 70 min.", "BoltzTraP2, band interpolation and Boltzmann transport (48 atoms, 16 bands, 528 irreducible k-points): 7 s on 4 vCPUs (Intel Xeon).", "Together these used 19 vCPU-hours."]}}